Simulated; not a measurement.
{"formula": "URuSb2", "space_group": "P4/nmm", "property": "surface energy and work function", "of": {"face": "(0 0 1)", "termination": "half a plane of Sb, with U at 2.49 Å beneath it as cut"}, "method": {"name": "r²SCAN on a slab", "program": "dft", "known_error": "In our r²SCAN tests on four faces of Fe and Ni, work functions were 0.25 to 1.0 eV too low, and Fe's mean surface energy matched measurement; other magnets' are untested."}, "notes": ["The slab was started in the crystal's magnetic order, and no other was tried at the face.", "Its f electrons can settle in other orbitals than the crystal's, which isn't checked directly. In our tests that moved a metal's surface energy by about 0.1 J/m², and made an oxide's far too high.", "The surface stress is rough: in our test on one face of a metal, it went from 0.8 to 1.9 N/m with the mesh and the thickness.", "The moments are sizes, for each element's outermost atoms, however deep those lie. Each is within a sphere whose radius is about 0.4 of its atom's shortest bond, so a change in that bond at the face changes the value by that alone.", "The cut leaves half of one plane on each side, and a face that ends in a whole plane can have very different values.", "The cut breaks 20.6 U–Sb (3.32 Å) and 10.3 Sb–Sb (3.11 Å) bonds per nm², for the two new faces together.", "The slab is bare and stoichiometric. A learned potential (PET-OMat) chose its cut and starting positions, from which r²SCAN relaxed it. A reconstruction may have been missed, and no other thickness was tried.", "The values leave out spin–orbit coupling.", "The remaining notes are on the crystal's structure and ground state.", "A partly filled 5f shell has several states in r²SCAN, and a calculation can end in one that is up to 0.1 eV per atom above the lowest, with another gap and another ranking of the magnetic orders. In our tests, r²SCAN's volumes for metals with moments on uranium ran from 4% too small to 7% too large.", "DFT can miss strong correlation in the 5f bands of uranium, so the real states at the Fermi level may be quite different.", "r²SCAN can give a metal moments that are too large, or that the real one lacks, and can choose the wrong order."], "caution": "Some of these results are doubtful; see the notes after them.", "values": {"surface_energy_J_per_m2": 0.91, "work_function_eV": 4.69, "tensile_surface_stress_averaged_over_directions_N_per_m": 0.7, "outer_atoms_move_out_from_slab_middle_A": {"Sb": {"least": -0.09, "greatest": 0.2}}, "moment_within_spheres_of_topmost_atoms_μB": {"U": 2.36}, "their_moment_within_spheres_in_the_crystal_μB": {"U": 2.3}}, "structure": {"origin_choice": 2, "cell": {"a": 4.405, "c": 9.441}, "sites": [["U", "2c", 0.25, 0.25, 0.2367], ["Ru", "2a", 0.75, 0.25, 0], ["Sb", "2b", 0.75, 0.25, 0.5], ["Sb", "2c", 0.25, 0.25, 0.8416]], "relaxed_in": "r²SCAN", "starting_structure": "a calculated one from the Materials Project", "slab": {"atoms": 32, "thickness_A": 18.9, "surface_cell": {"a": 4.41, "b": 8.81, "gamma": 90.0}}}, "ground_state": {"method": "r²SCAN", "program": "dft", "energy_above_hull_meV_per_atom": 0, "magnetic_order": "antiferromagnetic"}, "notes_on_the_results": {"notes": ["Those differ slightly, which adds to the error of any difference between the runs, and can by itself fail a check.", "The final run lies 0.02 J/m² below the end of the relaxation, so it may be in another state of its spins or orbitals, in which the atoms weren't relaxed.", "The final run leaves forces of up to 0.18 eV/Å, so the moves are rough.", "The remaining notes are on the crystal's structure and ground state.", "The ground state's moments on uranium are the spins alone, without the orbital moments that spin–orbit coupling brings. The real moments on uranium, and their order, may be quite different, and in many such metals they vanish."]}, "run_times": {"this_property": ["The learned potential PET-OMat, first guess at the structure, which DFT may not use (8 atoms): 9 s on 4 vCPUs (AMD EPYC).", "The learned potential PET-OMat, screening and relaxations of candidate slabs, 3 runs (at most 96 atoms): from 69 s (1 face) to 4.5 min (12 faces) on 16 vCPUs, summing to 7.2 min.", "r²SCAN relaxation in a fixed cell (32 atoms, 45 k-points, spin-polarised, cell with vacuum, 7 steps): 62 min on 16 vCPUs (AMD EPYC).", "r²SCAN single point (32 atoms, 91 k-points, spin-polarised, cell with vacuum): 46 min on 16 vCPUs (AMD EPYC).", "r²SCAN single point (16 atoms, 637 k-points, spin-polarised): 33 s on one H100 GPU.", "r²SCAN relaxation in a fixed cell, 2 runs (48 atoms, spin-polarised, cell with vacuum): 14 min (18 k-points, 8 steps) and 17 min (20 k-points, 9 steps) on 16 vCPUs (AMD EPYC).", "r²SCAN single point, 4 runs (spin-polarised): from 1.8 min (16 atoms, 585 k-points) to 11 min (48 atoms, 39 k-points, cell with vacuum) on 16 vCPUs (AMD EPYC), summing to 22 min.", "Together these used 45 vCPU-hours and 33 s of an H100.", "These runs were for 3 cuts of its faces together."]}}